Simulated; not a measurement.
{"formula": "GeSi", "space_group": "F-43m", "property": "a dopant's or impurity's charge states, levels and formation energy", "of": {"defect": "Ru on Si's site"}, "series": ["Guests on Si's site in GeSi (F-43m)", "Ru on Si's site in different crystals"], "results": {"r²SCAN": {"method": {"name": "r²SCAN supercell at one k-point, searched from several starting structures in PBEsol, corrected for its size, and set against HSE06's band edges, with the energies of the states that are stable or nearly so from a larger supercell of 128 atoms at four k-points", "program": "VASP 6.6.1 for the supercells and the alignment of the band edges, and our DFT code for the host's permittivities, gap in HSE06 and competing phases, with our own scripts for the search, the relaxations and the size correction", "known_error": "As it's run here, against 33 measured levels of 4d and 5d metals on a site (21 in Si or Ge), this method was 0.18 eV off on average, or 14% of the gap (35% at worst), and mostly too high, where guessing mid-gap is 26% off. Any that it didn't find in the gap (5) count as at its edge. That passed our mark. The tests of the method as it's run here weren't blind: the calculation, and our rules for which values count, were refined after results on those cases had been seen, though nothing was fitted to them. Formation energies were checked only for 8 interstitial 3d metals in Si, and were 0.43 eV (16%) from measured ones on average, and mostly too low.", "formation_energies": "They are VASP's, all raised by 0.03 eV, which is our DFT code's difference from it on single points at a charge of 0, each with its own elements. That is because VASP's PAW files here are lighter."}, "values": {"host_band_gap_in_HSE06_eV": 1.09, "stable_charges": [0, -1], "further_charges_may_be_stable": true, "transition_levels": [{"charges": "0/-1", "above_valence_band_eV": 1.04, "below_conduction_band_eV": 0.05}], "formation_energy_with_fermi_level_at_valence_band_top_eV": {"0": 3.05, "-1": 4.08, "-2": 5.5}, "formation_energy_with_fermi_level_in_mid_gap_eV": 3.05, "growth_for_these_energies": {"favours_the_defect": "most", "chemical_potentials_from_elements_at_0_K_eV": {"Ru": -1.7, "Si": 0.0}, "in_equilibrium_with": ["the phases into which the crystal would decompose, in its place", "elemental Si", "solid RuSi₂ from the Materials Project"]}, "unpaired_electrons": {"0": 0, "-1": 1}}, "bader_charges": {"method": "Bader's partition of r²SCAN's density in our DFT code, on VASP's structures and spins, in units of e. They are usually much smaller than formal charges.", "by_the_cell's_charge": {"0": {"guest": -0.31, "atom_that_it_replaces": 0.35, "nearest_neighbours": [{"element": "Ge", "count": 4, "mean_charge": -0.13, "in_the_perfect_crystal": -0.35}]}, "−1": {"guest": -0.36, "atom_that_it_replaces": 0.35, "nearest_neighbours": [{"element": "Ge", "count": 4, "mean_charge": -0.14, "in_the_perfect_crystal": -0.35}]}}}, "second_code": {"method": "Our DFT code repeated the stable states in r²SCAN as single points on VASP's structures and spins, with its own PAW files and its own energies of the elements. It then searched each for a lower electronic state, with the spin free and the atoms held. The structures, the band edges, any change in a larger supercell and any hydrogen-like estimate are taken from the first calculation, so those aren't checked.", "levels_above_valence_band": {"(0/−1)": {"VASP_eV": 1.04, "dft_eV": 1.03, "difference_as_percent_of_the_gap": -0.7}}, "formation_energy_from_the_elements_in_mid_gap": {"VASP_eV": 1.32, "dft_eV": 1.35, "difference_as_percent": 2.2}, "search_by_charge": {"0": "It found no state more than 0.05 eV lower.", "−1": "It found no state more than 0.05 eV lower."}}, "g0w0": {"method": "Our DFT code ran G₀W₀ from r²SCAN, without spin–orbit coupling, on the host's own cell, with a k-mesh of 4×4×4, and on the defect's closed shells, with the supercell's 54 sites and one k-point. A closed shell's quasiparticle gives the level with the atoms held, and our own code corrects that for the cell's size, taking its charge as a point. VASP's energy of the relaxation that follows is added where an electron leaves, and subtracted where one arrives. A level that takes several electrons at once is the mean of its steps. These levels weren't converged in the cell's size or checked against measurements, and a d or f level can depend strongly on the functional from which G₀W₀ starts.", "host's_gap_eV": 1.18, "levels": {"(0/−1)": {"r²SCAN's_level_as_percent_of_HSE06's_gap": 95, "G₀W₀'s_level_above_its_valence_band_eV": 1.11, "as_percent_of_its_gap": 95, "steps": [{"from_charge": 0, "to_charge": -1, "G₀W₀'s_level_with_the_atoms_held_eV": 1.13, "r²SCAN's_relaxation_energy_eV": 0.18, "change_in_a_larger_supercell_eV": 0.15}]}}}}, "HSE06": {"method": {"name": "HSE06 supercell at one k-point, with the atoms relaxed from where r²SCAN left them after a search in PBEsol, and corrected for its size, with r²SCAN's changes of energy in a larger supercell of 128 atoms at four k-points", "program": "Our DFT code, after the semilocal runs in VASP 6.6.1, with our own scripts for the search, the relaxations and the size correction", "known_error": "As it's run here, against 33 measured levels of 4d and 5d metals on a site (21 in Si or Ge), this method was 0.12 eV off on average, or 10% of the gap (32% at worst), and mostly too high, where guessing mid-gap is 26% off. Any that it didn't find in the gap (6) count as at its edge. That passed our mark. The tests of the method as it's run here weren't blind: the calculation, and our rules for which values count, were refined after results on those cases had been seen, though nothing was fitted to them."}, "values": {"host_band_gap_eV": 1.09, "stable_charges": [0, -1], "further_charges_may_be_stable": true, "transition_levels": [{"charges": "0/-1", "above_valence_band_eV": 1.0, "below_conduction_band_eV": 0.1}]}}, "DD-RSH-CAM": {"method": {"name": "DD-RSH-CAM supercell at one k-point, with the atoms relaxed from where r²SCAN left them after a search in PBEsol, and corrected for its size, with r²SCAN's changes of energy in a larger supercell of 128 atoms at four k-points", "program": "Our DFT code, after the semilocal runs in VASP 6.6.1, with our own scripts for the search, the relaxations and the size correction", "known_error": "As it's run here, against 31 measured levels of 4d and 5d metals on a site (21 in Si or Ge), this method was 0.17 eV off on average, or 13% of the gap (32% at worst), and mostly too high, where guessing mid-gap is 25% off. Any that it didn't find in the gap (6) count as at its edge. That passed our mark. It gave no value for 2 more. The tests of the method as it's run here weren't blind: the calculation, and our rules for which values count, were refined after results on those cases had been seen, though nothing was fitted to them."}, "values": {"host_band_gap_eV": 1.01, "stable_charges": [0, -1], "further_charges_may_be_stable": true, "transition_levels": [{"charges": "0/-1", "above_valence_band_eV": 0.96, "below_conduction_band_eV": 0.05}]}}}, "agreement": "The functionals r²SCAN, HSE06 and DD-RSH-CAM agree that this defect can turn negative (an acceptor level), and that it is stable at a charge of 0 and −1. A level counts here however deep it is, and needn't dope the crystal. Further charges may be stable in each. The one level that can be compared is (0/−1): r²SCAN, HSE06 and DD-RSH-CAM put it 95%, 92% and 95% of the way up their gaps, and differ by 3% of the gap. These results aren't independent: the hybrids start from r²SCAN's structures and spins, or from each other's, and try no other charge, and r²SCAN takes HSE06's band edges.", "formation_energy_from_the_elements_in_mid_gap": {"about": "The guest comes from its element at 0 K, and any atom that it replaces returns to its own, so no compound limits their chemical potentials. The Fermi level is in the middle of HSE06's gap, and each method has its own lowest charge there. The elements have r²SCAN's structures and magnetic orders in each method, but for weak moments and moves worth under 0.05 eV, and any change that r²SCAN found in a larger supercell is added in each. Unless it's noted otherwise, the r²SCAN and rev-vdW-DF2 values are VASP's, shifted by our DFT code's difference from it on single points in r²SCAN. The HSE06 value comes from the same code and supercells as its levels, with no dispersion forces. The rev-vdW-DF2 value comes from single points in VASP on r²SCAN's structures and spins, at each charge within 0.5 eV of the lowest in r²SCAN. HSE06's and rev-vdW-DF2's formation energies haven't been checked against measurements. HSE06's value rests on elemental Ru, and a hybrid is poorly suited to a metal with partly filled d bands.", "r²SCAN": {"program": "VASP, shifted towards our DFT code", "charge": 0, "energy_eV": 1.35}, "HSE06": {"program": "our DFT code", "charge": 0, "energy_eV": 1.27, "by_charge_with_fermi_level_at_valence_band_top_eV": {"0": 1.27, "−1": 2.27}}, "rev-vdW-DF2": {"program": "VASP, shifted towards our DFT code", "charge": 0, "energy_eV": 1.47}, "agreement": {"on_the_sign": "they agree", "spread_eV": 0.2, "spread_as_percent_of_the_mean_size": 15}}, "explaining_quantities": {"about": "These are for the first supercell, and the charges that came out stable, except those whose energy is only an estimate. Each functional relaxes from the last one's structure, and stops once it's predicted to gain under 8 meV more (16 in r²SCAN, after its first step), so distances may be a few hundredths of an Å off its own minimum, or still the last one's. One k-point can split bonds that should be equal, by as much as 6% for a soft centre in a narrow gap, and so a splitting of that size doesn't show a real distortion. A guest's move off its site may be false too. Orbitals are Kohn–Sham ones at the supercell's one k-point, which misses the band edges, and count from that functional's own valence-band top with no correction for the cell's charge, so they aren't transition levels. The nearest atoms needn't all be bonded.", "host_band_edges_on_r²SCAN's_structure_with_the_mean_potentials_aligned": {"r²SCAN": {"valence_band_top_eV": 0.0, "conduction_band_bottom_eV": 0.78}, "HSE06": {"valence_band_top_eV": -0.21, "conduction_band_bottom_eV": 0.89}}, "host_static_permittivity_in_r²SCAN_principal_values": [13.0, 13.0, 13.0], "r²SCAN": {"moments_and_shares": "within VASP's atomic spheres", "nearest_atoms_of_the_replaced_atom_Å": {"Ge": [2.4, 2.4, 2.41, 2.4]}, "by_charge": {"0": {"nearest_atoms_Å": {"Ge": [2.38, 2.38, 2.39, 2.39]}, "guest_off_its_site_Å": 0.07, "largest_move_of_a_host_atom_Å": 0.06, "the_cell's_moment_μB": 0, "highest_filled_orbital": {"eV": -0.36, "percent_on_the_guest": 6}, "lowest_empty_orbital": {"eV": 0.73, "percent_on_the_guest": 50}}, "-1": {"nearest_atoms_Å": {"Ge": [2.36, 2.36, 2.36, 2.37]}, "guest_off_its_site_Å": 0.1, "largest_move_of_a_host_atom_Å": 0.1, "the_cell's_moment_μB": 1, "moment_on_the_guest_μB": 0.42, "highest_filled_orbital": {"eV": 0.42, "percent_on_the_guest": 46}, "lowest_empty_orbital": {"eV": 0.98, "percent_on_the_guest": 48}}}}, "HSE06": {"moments_and_shares": "Hirshfeld's and Voronoi's, in our DFT code", "nearest_atoms_of_the_replaced_atom_Å": {"Ge": [2.4, 2.4, 2.41, 2.4]}, "by_charge": {"0": {"no_atom_moved_in_this_functional": true, "nearest_atoms_Å": {"Ge": [2.38, 2.38, 2.39, 2.39]}, "guest_off_its_site_Å": 0.07, "largest_move_of_a_host_atom_Å": 0.06, "the_cell's_moment_μB": 0, "highest_filled_orbital": {"eV": -0.43, "percent_on_the_guest": 3}, "lowest_empty_orbital": {"eV": 1.13, "percent_on_the_guest": 30}}, "-1": {"no_atom_moved_in_this_functional": true, "nearest_atoms_Å": {"Ge": [2.36, 2.36, 2.36, 2.37]}, "guest_off_its_site_Å": 0.1, "largest_move_of_a_host_atom_Å": 0.1, "the_cell's_moment_μB": 1, "moment_on_the_guest_μB": 0.47, "highest_filled_orbital": {"eV": 0.34, "percent_on_the_guest": 26}, "lowest_empty_orbital": {"eV": 1.39, "percent_on_the_guest": 26}}}}, "DD-RSH-CAM": {"moments_and_shares": "Hirshfeld's and Voronoi's, in our DFT code", "nearest_atoms_of_the_replaced_atom_Å": {"Ge": [2.4, 2.4, 2.41, 2.4]}, "by_charge": {"0": {"nearest_atoms_Å": {"Ge": [2.36, 2.37, 2.37, 2.37]}, "guest_off_its_site_Å": 0.08, "largest_move_of_a_host_atom_Å": 0.09, "the_cell's_moment_μB": 0, "highest_filled_orbital": {"eV": -0.41, "percent_on_the_guest": 3}, "lowest_empty_orbital": {"eV": 1.09, "percent_on_the_guest": 28}}, "-1": {"nearest_atoms_Å": {"Ge": [2.35, 2.35, 2.35, 2.36]}, "guest_off_its_site_Å": 0.09, "largest_move_of_a_host_atom_Å": 0.12, "the_cell's_moment_μB": 1, "moment_on_the_guest_μB": 0.53, "highest_filled_orbital": {"eV": 0.26, "percent_on_the_guest": 24}, "lowest_empty_orbital": {"eV": 1.31, "percent_on_the_guest": 25}}}}}, "structure": {"host": {"relaxed_in": "r²SCAN", "relaxed_by": "our DFT code", "cell": {"a": 5.547}, "sites": [["Ge", "4a", 0, 0, 0], ["Si", "4c", 0.25, 0.25, 0.25]], "starting_structure": "a calculated one from the Materials Project"}, "defect_in_r²SCAN": {"supercell_vectors_Å": [[-8.32, 0.0, 8.32], [0.0, 8.32, 8.32], [-8.32, 8.32, 0.0]], "the_16_nearest_atoms_from_the_guest_by_charge_Å": {"0": [["Ge", -1.39, 1.33, 1.4], ["Ge", 1.4, 1.33, -1.39], ["Ge", -1.35, -1.42, -1.35], ["Ge", 1.36, -1.42, 1.36], ["Si", -0.01, 2.71, -2.78], ["Si", -2.78, 2.71, -0.01], ["Si", 0.02, 2.71, 2.79], ["Si", 2.79, 2.71, 0.02], ["Si", -2.77, -0.08, -2.77], ["Si", 2.77, -0.08, 2.78], ["Si", 2.78, -0.09, -2.77], ["Si", -2.78, -0.09, 2.79], ["Si", 2.76, -2.83, -0.01], ["Si", 0.01, -2.84, -2.76], ["Si", -2.76, -2.83, 0.02], ["Si", -0.01, -2.83, 2.77]], "-1": [["Ge", -1.43, -1.21, -1.43], ["Ge", -1.34, 1.43, 1.31], ["Ge", 1.31, 1.43, -1.35], ["Ge", 1.42, -1.24, 1.43], ["Si", 2.77, -2.66, 0.02], ["Si", -2.78, -2.65, -0.03], ["Si", -0.03, -2.65, -2.78], ["Si", 0.02, -2.66, 2.77], ["Si", 2.75, 0.08, -2.77], ["Si", -2.77, 0.08, 2.75], ["Si", 2.79, 0.09, 2.79], ["Si", 2.75, 2.85, -0.01], ["Si", -0.02, 2.85, 2.75], ["Si", -2.77, 2.85, 0.0], ["Si", 0.0, 2.85, -2.77], ["Si", -2.81, 0.1, -2.81]]}}}, "notes": {"on all the methods": ["Charges from 0 to −4 were calculated, in a supercell of 54 atoms whose images lie 11.8 Å apart. There, at one mean-value k-point, away from Γ, VASP relaxed 41 defect structures with PBEsol, and then, with r²SCAN, the best at each charge that the defect held. A relaxation stops, often at its first step in the second functional, once it is predicted to gain under 4 meV more in the first or 8 meV in the second (16 after its first step), and that gain is counted. One that runs out of steps may have up to 50 meV left. The size correction (after Kumagai and Oba) uses a static permittivity of 13.0. Of the structures in PBEsol, 20 began from random distortions, at charges of 0, −1 and −2. Where PBEsol left other forms near the best there, the lowest few were relaxed in r²SCAN too. Last, two in PBEsol began from the best structure of a nearby charge. That stage found no clearly lower state that is counted.", "Only the nearest neighbours are listed, so longer bonds may be left out.", "Every value leaves out spin–orbit coupling, which in r²SCAN narrows the host's gap by 0.06 eV (7%).", "The host was relaxed with its symmetry kept. On a coarser k-mesh that both codes took, VASP's gap with the supercell's PAW files differs from our DFT code's in HSE06 by +0.009 eV (+0.9%), and in DD-RSH-CAM by +0.058 eV (+5.8%). The conduction-band bottom is set by our DFT code's gap, so depths below it from VASP's cells would change by as much against VASP's own.", "DD-RSH-CAM's share of exact exchange comes from the electronic permittivity in r²SCAN, and wasn't made self-consistent. Fitted to the screening in the random-phase approximation on r²SCAN's bands, its inverse range is 1.22 Å⁻¹.", "The search can still miss a lower structure. In 91 settled defects of a random sample, twelve further random starting structures at each charge that they held lowered the least energy at some Fermi level by over 0.1 eV in 11, in r²SCAN's first supercell. The median of those falls was 0.4 eV (17% of the gap), and the largest 1.9 eV. Counting unstable charges too, 27 of 424 states fell by over 0.1 eV. This record's values include no such further random structures.", "To scale any error here, 0.1 eV is 9.1% of this crystal's gap in HSE06. The tests and other runs of ours that the methods' notes cite mostly used earlier builds of the programs."], "on r²SCAN": ["Aligned by the mean electrostatic potential, HSE06's valence-band top lies 0.21 eV below r²SCAN's, and its conduction-band bottom 0.11 eV above r²SCAN's, whose gap is 0.78 eV with the supercell's settings. Unless it is said below, a deep level stays put while those edges move, so its depth changes by that edge's shift.", "With r²SCAN, VASP also relaxed the states that are stable or nearly so in a larger supercell, of 128 atoms whose images lie 15.7 Å apart, and corrected them likewise. That changed their energies by +0.06 eV at 0, +0.22 eV at −1 and +0.32 eV at −2. In that cell they and the perfect crystal were last relaxed with four k-points in place of one, which by itself changed their energies by up to 0.15 eV. The results include those changes, while the structures are the first cell's. Any other charge takes the change of the nearest one that was repeated. Counting from the valence-band top, the first cell alone gave (0/−1) at 0.88 eV. A still larger cell might move (0/−1) by up to as much again, either way.", "At a charge of −1, with one unpaired electron and 61% of the atoms' spin on one Ru, it has 4 Ge at 2.36 Å, where Si had 4 Ge at 2.40 Å. At a charge of 0, it has 4 Ge at 2.38 Å, where Si had 4 Ge at 2.40 Å.", "These energies put the crystal 14 meV per atom above its competing phases of other formulas, which is within the functional's error, so it is taken as level with them, which narrows the chemical potentials' range or fixes them.", "Where Ru has a partly filled d or f shell, its levels are less sure, since r²SCAN misplaces such a shell. No run was made at a positive charge, since the search stops where PBEsol shows no level of the defect's own for more holes, so such a state isn't ruled out.", "With the Fermi level at the valence-band top, the formation energy is 8.00 eV at a charge of −3 and 9.68 eV at −4. By these runs those charges are never stable, and in a larger cell the defect may not keep them.", "At a charge of −2, where it isn't stable, the last carriers may be the band's own, which only so small a cell holds near the defect. The level (0/−1) lies inside r²SCAN's own conduction band, and would leave the gap if it moved with that edge to HSE06's. The level (0/−1) lies so near the conduction-band bottom that the charge −1 may not be stable.", "The chemical potentials rest on energies at 0 K in r²SCAN, by our DFT code, of the elements, the host and any competing phases, each relaxed within its symmetry and searched for lower magnetic states in small cells. Those phases were picked from lists of known and predicted crystals by earlier calculations and learned potentials' estimates, so one may have been missed. Unmeasured cells that seem to be only the host with a little of the guest weren't counted.", "The potentials depend on a compound of which our lists have no measured structure. If it isn't really so stable, the defect would usually cost less."], "on HSE06": ["Our DFT code then relaxed the perfect cell and five of the defect's structures in HSE06, on the same lattice. The perfect cell's atoms hardly moved. The valence-band top is the perfect cell's highest level, moved by HSE06's step from its k-point to the true top, and the gap of 1.1 eV is HSE06's by our DFT code.", "At each structure's end our DFT code searched for a lower electronic state, with the net spin free. The atoms were held in that search, so it can miss a state that is lower only once they have moved. For the states that count it found none more than 0.03 eV lower.", "With r²SCAN, VASP also relaxed the states that are stable or nearly so in a larger supercell, of 128 atoms whose images lie 15.7 Å apart, and corrected them likewise. That changed their energies by +0.06 eV at 0, +0.22 eV at −1 and +0.32 eV at −2. In that cell they and the perfect crystal were last relaxed with four k-points in place of one, which by itself changed their energies by up to 0.15 eV. HSE06 wasn't run in that cell, and its energies at those charges are given the same changes. A still larger cell might move a level by up to as much again, either way. Any other charge takes the change of the nearest one that was repeated.", "As the Fermi level rises through the gap, the defect's charge goes from 0 to −1. (0/−1) lies 1.00 eV above the valence-band top and 0.10 eV below the conduction-band bottom. No positive state was found to be stable in the gap.", "Counting from the valence-band top, the study from r²SCAN's energies, in the same gap, has (0/−1) at 1.04 eV.", "At a charge of −1, with one unpaired electron and 46% of the atoms' spin on one Ru, it has 4 Ge at 2.36 Å, where Si had 4 Ge at 2.40 Å. At a charge of 0, it has 4 Ge at 2.38 Å, where Si had 4 Ge at 2.40 Å.", "The defect's own relaxation in HSE06 gained 0.00 eV at 0, 0.00 eV at −1, 0.01 eV at −2, 0.02 eV at −3 and 0.02 eV at −4.", "Where Ru has a partly filled d or f shell, its levels are less sure, since its starting structures and spins come from semilocal functionals, and a hybrid too can misplace such a shell. No run was made at a positive charge, since the search stops where PBEsol shows no level of the defect's own for more holes, so such a state isn't ruled out.", "The level (0/−1) lies so near the conduction-band bottom that the charge −1 may not be stable."], "on DD-RSH-CAM": ["Our DFT code then relaxed the perfect cell and five of the defect's structures in DD-RSH-CAM, on the same lattice. The perfect cell's atoms hardly moved. The valence-band top is the perfect cell's highest level, moved by DD-RSH-CAM's step from its k-point to the true top, and the gap of 1.0 eV is DD-RSH-CAM's by our DFT code. DD-RSH-CAM's share of exact exchange falls from 100% at short range to 8% at long range, which is the inverse of the crystal's electronic permittivity, and is half way between at 0.4 Å.", "At each structure's end our DFT code searched for a lower electronic state, with the net spin free. The atoms were held in that search, so it can miss a state that is lower only once they have moved. For the states that count it found none more than 0.03 eV lower.", "With r²SCAN, VASP also relaxed the states that are stable or nearly so in a larger supercell, of 128 atoms whose images lie 15.7 Å apart, and corrected them likewise. That changed their energies by +0.06 eV at 0, +0.22 eV at −1 and +0.32 eV at −2. In that cell they and the perfect crystal were last relaxed with four k-points in place of one, which by itself changed their energies by up to 0.15 eV. DD-RSH-CAM wasn't run in that cell, and its energies at those charges are given the same changes. A still larger cell might move a level by up to as much again, either way. Any other charge takes the change of the nearest one that was repeated.", "As the Fermi level rises through the gap, the defect's charge goes from 0 to −1. (0/−1) lies 0.96 eV above the valence-band top and 0.05 eV below the conduction-band bottom. No positive state was found to be stable in the gap.", "Counting from the valence-band top, the study from r²SCAN's energies, in HSE06's gap of 1.1 eV, has (0/−1) at 1.04 eV. That puts (0/−1) 0.05 eV below HSE06's conduction-band bottom.", "At a charge of −1, with one unpaired electron and 51% of the atoms' spin on one Ru, it has 4 Ge at 2.35 Å, where Si had 4 Ge at 2.40 Å. At a charge of 0, it has 4 Ge at 2.37 Å, where Si had 4 Ge at 2.40 Å.", "The defect's own relaxation in DD-RSH-CAM gained 0.01 eV at 0, 0.01 eV at −1, 0.02 eV at −2, 0.04 eV at −3 and 0.04 eV at −4.", "Where Ru has a partly filled d or f shell, its levels are less sure, since its starting structures and spins come from semilocal functionals, and a hybrid too can misplace such a shell. No run was made at a positive charge, since the search stops where PBEsol shows no level of the defect's own for more holes, so such a state isn't ruled out.", "The level (0/−1) lies so near the conduction-band bottom that the charge −1 may not be stable."]}, "run_times": ["HSE06 single point, with a search for lower states, in our DFT code (54 atoms): 10 s on one H200.", "HSE06 relaxation, with a search for lower states, in our DFT code, 6 runs (54 atoms): 14 to 23 s each on one H200.", "HSE06 band edges of the host in our DFT code (2 atoms): 5 s on 16 vCPUs (AMD EPYC).", "DD-RSH-CAM single point, with a search for lower states, in our DFT code (54 atoms): 24 s on one H200.", "DD-RSH-CAM relaxation, with a search for lower states, in our DFT code, 5 runs (54 atoms): 18 to 36 s each on one H200.", "DD-RSH-CAM band edges of the host in our DFT code (2 atoms): 8 s on 16 vCPUs (AMD EPYC).", "DD-RSH-CAM relaxation, with a search for lower states, in our DFT code (54 atoms): 26 s on one H100.", "HSE06 single point of a reference in our DFT code, 2 runs (2 atoms): 9 to 35 s each on 8 vCPUs (AMD EPYC).", "r²SCAN single point, with a search for lower states, in our DFT code, 3 runs (54 atoms): 36 to 136 s each on 8 vCPUs (AMD EPYC, Intel Xeon).", "r²SCAN single point of a reference in our DFT code, 2 runs (2 atoms): 3 to 6 s each on 8 vCPUs (AMD EPYC).", "G₀W₀ of the host in our DFT code (2 atoms): 16 s on 16 vCPUs (Intel Xeon).", "G₀W₀ of a doped supercell in our DFT code (54 atoms): 52 s on 16 vCPUs (Intel Xeon)."]}